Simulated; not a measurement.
{"material": "amorphous SiO₂/largely crystalline HfO₂ with an oxide layer of 75% Be and 25% Y", "family": "dipole layers between amorphous silica and largely crystalline hafnia", "design": {"dopant": "Be", "codopant": "Y", "share": 25}, "added_cations_1e14_per_cm2": {"Be": 5.44, "Y": 1.81}, "method": "Learned potentials made this structure. NEP89 quenched the two films, and PET-MAD relaxed them, and then, with every mass set to 25 u, melted the middle of the stack at 5000 K, held it at 3200 K for 4.5 ps, cooled it to 1400 K in 9 ps and then to 100 K, and relaxed it. r²SCAN at 500 eV (PAW, Γ point, dipole correction) then relaxed it for up to 12 steps, towards 0.12 eV/Å. Atoms tagged 0 stayed where the potentials put them, and those tagged 2 moved as one body. The undoped stacks' and crystalline oxides' values were calculated beforehand in the DFT code, with the same PAW files. A threshold shift is the vacuum step of a blank, which is the same stack with a layer of HfO₂, less this stack's.", "check_against_measurements": "This method missed its check: for six elements, differences between mean shifts were 0.32 V off, where 0.25 was allowed and predicting no change gives 0.44. That supports a large change's direction, and not its size. The other quantities are unchecked. No measured shift was compared for Be. Measured with Y alone, in other stacks: −0.14 V for 0.1 nm of its oxide, and −0.22 V for 0.7 nm (Zheng et al., IEEE Transactions on Electron Devices, 2022).", "limits": "There is no silicon channel, gate metal or fixed charge, and the layer was put at the interface by hand. The potentials have no explicit long-range electrostatics. PET-MAD's energies favour large dipoles more than r²SCAN's do, so it probably exaggerates differences between layers. The slab's free faces can set its gap. The melt's height is fixed by an assumed volume for each oxide, which the added thickness mostly repeats.", "note": "This is one small glass. Its step scatters from glass to glass by 0.6 to 1.2 V, depending on the layer, so only the mean of many is a prediction. A state's shares are as the DFT code divides it among the atoms, and another division would give other shares.", "zero_of_the_shifts": "The blank only adds HfO₂ to HfO₂, which should shift nothing, yet its vacuum step lies 0.26 ± 0.05 V from that of the stack with no layer, for an unknown cause. So the zero of these shifts is unsure by about that much, and those from the blank were mostly more negative than the measured ones. This layer's mean shift is negative from the blank and positive from the stack with no layer, so the calculation doesn't show which way it moves a threshold.", "threshold_shift_of_all_cells_V": {"mean": -0.084, "standard_error": 0.073, "cells": 128, "mean_from_the_stack_with_no_layer": 0.18}, "r2SCAN": {"vacuum_step_hafnia_less_silica_eV": -1.178, "slab_gap_eV": 4.026, "highest_filled_state_shares": {"O": 0.94, "Si": 0.04, "Hf": 0.01, "Y": 0.01, "Be": 0.01}, "lowest_empty_state_shares": {"O": 0.39, "Si": 0.0, "Hf": 0.61, "Y": 0.0, "Be": 0.0}, "threshold_shift_V": -0.239, "largest_force_left_eV_per_angstrom": 0.088, "dopants": {"Be": {"effective_coordination_number": 3.04, "oxygen_bond_angstrom": 1.564, "share_of_its_oxygens_on_Si": 0.62, "share_of_its_oxygens_on_Hf": 0.5}, "Y": {"effective_coordination_number": 4.84, "oxygen_bond_angstrom": 2.257, "share_of_its_oxygens_on_Si": 0.64, "share_of_its_oxygens_on_Hf": 0.45}}, "Si_O_Si_bridges": 40, "oxygens_on_one_Si": 16, "O_O_bonds": 0}, "structure_from_the_learned_potentials": {"cell_angstrom": [10.5, 10.5, 28.0], "elements": "O O O O O O Si O O O O O Si Si O O Si O O Si O O Si Si O O O Si O Si Si O O O O O Si O O O Si O O Si Si Si O Si Si Si Si Si O O Si Si O O O O O Si O O Si O O O O O O O Hf O Hf Hf O Hf Hf Hf O Hf O O O O O O O Hf Hf O Hf Hf O O O O Hf O O O Hf O O O O Hf O O O O O Hf O O O Hf Hf Hf O Hf O O O Hf Hf O O O O O O O O O O Hf Hf O O O Hf O Y O Be Be O Be O Be O O O Y Be O O Be O", "tags": "11011101000011110100001111110101011001101010001011111001111110011000000121112121222212212121211121221121211211122111211112222122112212222121112211111111111111111", "positions_angstrom": [[0.987, 1.245, 15.124], [3.924, 8.8, 12.975], [5.738, 10.232, 6.233], [8.713, 6.162, 12.949], [2.666, 4.934, 13.047], [4.687, 5.674, 11.093], [6.43, 6.566, 7.461], [1.148, 6.942, 11.841], [1.25, 0.537, 7.346], [0.655, 1.933, 5.226], [3.642, 8.702, 6.671], [6.142, 5.999, 8.983], [5.299, 4.344, 11.794], [5.085, 6.813, 9.999], [10.032, 1.415, 9.068], [6.042, 10.1, 12.546], [0.728, 7.141, 7.862], [2.258, 1.707, 9.455], [9.621, 7.134, 5.315], [8.644, 1.46, 8.2], [10.139, 5.967, 7.62], [3.02, 0.403, 5.553], [6.552, 5.136, 14.521], [1.79, 1.018, 13.703], [9.775, 8.478, 13.757], [7.144, 1.359, 11.097], [8.694, 0.073, 12.738], [1.269, 5.595, 12.72], [0.461, 9.756, 5.12], [7.2, 0.728, 12.592], [0.999, 1.764, 8.383], [7.904, 4.419, 15.176], [2.16, 6.698, 7.21], [1.021, 7.52, 9.382], [6.481, 3.856, 10.717], [4.944, 6.432, 6.747], [1.363, 0.512, 5.73], [7.596, 2.508, 8.882], [0.887, 10.418, 12.902], [7.773, 0.113, 7.974], [3.766, 0.995, 9.555], [8.379, 9.39, 5.804], [6.535, 6.691, 14.398], [7.14, 9.61, 6.861], [4.124, 10.233, 6.61], [3.674, 7.267, 7.382], [4.28, 3.184, 12.208], [10.28, 2.947, 6.21], [0.068, 7.372, 10.68], [9.655, 6.824, 14.0], [9.995, 9.62, 12.581], [6.49, 2.373, 10.047], [0.377, 4.46, 11.93], [0.056, 8.493, 7.267], [9.87, 8.713, 5.814], [4.817, 9.35, 11.753], [1.623, 2.451, 12.9], [10.07, 8.874, 11.161], [5.479, 8.152, 10.841], [9.398, 6.348, 10.369], [3.35, 0.852, 14.067], [9.252, 5.818, 6.263], [8.962, 2.128, 6.748], [4.958, 2.102, 9.656], [10.06, 0.993, 15.848], [9.746, 4.379, 5.62], [3.961, 7.389, 8.977], [6.796, 8.162, 7.524], [7.65, 5.815, 6.669], [4.055, 0.388, 8.104], [0.745, 3.134, 7.526], [3.99, 10.413, 10.756], [5.052, 6.684, 21.349], [8.367, 4.157, 18.373], [4.116, 9.306, 14.92], [8.771, 5.401, 16.813], [5.052, 2.8, 22.823], [6.926, 7.964, 18.692], [3.302, 4.096, 22.453], [2.06, 0.402, 17.368], [1.552, 2.801, 22.825], [6.803, 9.347, 22.45], [10.302, 0.317, 21.064], [6.802, 2.846, 20.868], [6.217, 9.861, 18.191], [5.055, 8.052, 22.82], [5.052, 10.493, 22.875], [3.16, 4.473, 17.148], [3.3, 2.846, 20.868], [1.466, 5.493, 17.679], [3.302, 9.347, 22.45], [3.678, 10.031, 18.36], [6.8, 4.096, 22.453], [10.279, 2.862, 18.682], [1.516, 6.866, 19.304], [5.326, 4.571, 15.489], [3.302, 0.318, 21.061], [7.354, 8.908, 15.517], [8.55, 6.683, 21.351], [10.306, 8.097, 20.864], [0.08, 1.3, 17.368], [8.552, 1.751, 19.227], [10.302, 9.344, 22.452], [1.715, 1.641, 19.169], [3.303, 5.569, 21.064], [0.564, 6.028, 14.157], [5.041, 1.637, 19.238], [1.552, 6.682, 21.348], [8.529, 6.904, 19.317], [1.51, 4.11, 19.089], [5.235, 4.239, 18.525], [8.553, 8.052, 22.822], [8.552, 10.493, 22.88], [6.819, 2.909, 18.722], [9.225, 2.983, 13.055], [6.896, 6.513, 17.184], [10.303, 2.844, 20.871], [7.363, 0.051, 16.647], [10.145, 8.167, 18.754], [3.364, 3.074, 18.677], [10.476, 4.177, 17.002], [5.053, 1.433, 21.35], [3.303, 8.096, 20.866], [1.552, 5.242, 22.876], [5.052, 5.242, 22.877], [4.758, 5.831, 17.11], [1.552, 1.433, 21.352], [8.554, 2.802, 22.825], [4.927, 7.77, 16.002], [5.479, 0.095, 15.628], [8.548, 5.242, 22.879], [6.801, 5.569, 21.063], [1.274, 9.298, 18.444], [6.806, 8.097, 20.865], [1.552, 8.051, 22.82], [6.805, 0.321, 21.062], [1.553, 10.492, 22.878], [3.072, 8.179, 18.756], [10.301, 4.096, 22.454], [10.318, 6.693, 17.435], [4.967, 7.142, 19.02], [6.539, 1.967, 16.985], [8.554, 1.434, 21.354], [10.3, 5.569, 21.065], [4.972, 2.155, 15.274], [9.52, 9.983, 15.884], [8.284, 2.658, 14.254], [6.441, 7.639, 15.55], [6.906, 1.823, 13.769], [0.181, 3.146, 12.718], [2.487, 9.576, 15.93], [5.001, 0.253, 18.501], [3.418, 1.879, 17.016], [2.961, 6.892, 17.241], [8.541, 9.171, 18.108], [8.639, 4.71, 11.523], [8.885, 8.666, 15.275], [6.371, 4.573, 12.999], [9.033, 7.038, 15.466], [2.855, 3.493, 12.653], [8.76, 1.831, 15.524]]}, "structure_after_r2SCAN": {"cell_angstrom": [10.5, 10.5, 28.0], "elements": "O O O O O O Si O O O O O Si Si O O Si O O Si O O Si Si O O O Si O Si Si O O O O O Si O O O Si O O Si Si Si O Si Si Si Si Si O O Si Si O O O O O Si O O Si O O O O O O O Hf O Hf Hf O Hf Hf Hf O Hf O O O O O O O Hf Hf O Hf Hf O O O O Hf O O O Hf O O O O Hf O O O O O Hf O O O Hf Hf Hf O Hf O O O Hf Hf O O O O O O O O O O Hf Hf O O O Hf O Y O Be Be O Be O Be O O O Y Be O O Be O", "tags": "11011101000011110100001111110101011001101010001011111001111110011000000121112121222212212121211121221121211211122111211112222122112212222121112211111111111111111", "positions_angstrom": [[0.674, 1.32, 15.088], [3.766, 8.842, 12.975], [5.738, 10.232, 6.233], [8.517, 6.291, 12.969], [2.493, 5.034, 13.095], [4.576, 5.633, 11.02], [6.43, 6.566, 7.461], [0.993, 7.043, 11.887], [1.25, 0.537, 7.346], [0.655, 1.933, 5.226], [3.642, 8.702, 6.671], [6.142, 5.999, 8.983], [5.153, 4.327, 11.784], [5.06, 6.799, 10.002], [10.03, 1.415, 9.064], [5.925, 10.1, 12.564], [0.728, 7.141, 7.862], [2.246, 1.709, 9.451], [9.621, 7.134, 5.315], [8.644, 1.46, 8.2], [10.139, 5.967, 7.62], [3.02, 0.403, 5.553], [6.274, 5.215, 14.536], [1.547, 1.118, 13.706], [9.62, 8.575, 13.786], [7.062, 1.327, 11.087], [8.548, 0.139, 12.795], [1.097, 5.709, 12.782], [0.461, 9.756, 5.12], [7.047, 0.76, 12.604], [0.999, 1.764, 8.383], [7.615, 4.508, 15.209], [2.16, 6.698, 7.21], [0.951, 7.519, 9.4], [6.392, 3.825, 10.773], [4.944, 6.432, 6.747], [1.363, 0.512, 5.73], [7.583, 2.499, 8.901], [0.725, 10.501, 12.859], [7.773, 0.113, 7.974], [3.742, 0.982, 9.553], [8.379, 9.39, 5.804], [6.256, 6.768, 14.413], [7.14, 9.61, 6.861], [4.124, 10.233, 6.61], [3.674, 7.267, 7.382], [4.073, 3.229, 12.207], [10.28, 2.947, 6.21], [-0.047, 7.445, 10.681], [9.46, 6.935, 14.033], [9.837, 9.683, 12.582], [6.45, 2.368, 10.046], [0.191, 4.58, 12.004], [0.056, 8.493, 7.267], [9.87, 8.713, 5.814], [4.719, 9.331, 11.772], [1.418, 2.569, 12.94], [9.92, 8.94, 11.157], [5.415, 8.109, 10.905], [9.273, 6.429, 10.366], [3.096, 0.93, 14.097], [9.252, 5.818, 6.263], [8.962, 2.128, 6.748], [4.917, 2.103, 9.66], [9.764, 1.078, 15.845], [9.746, 4.379, 5.62], [3.961, 7.389, 8.977], [6.796, 8.162, 7.524], [7.65, 5.815, 6.669], [4.055, 0.388, 8.104], [0.745, 3.134, 7.526], [3.939, 10.382, 10.733], [4.703, 6.789, 21.368], [8.046, 4.244, 18.397], [3.834, 9.388, 14.926], [8.446, 5.512, 16.844], [4.702, 2.905, 22.841], [6.58, 8.056, 18.71], [2.953, 4.201, 22.471], [1.752, 0.476, 17.396], [1.203, 2.906, 22.843], [6.454, 9.452, 22.468], [9.953, 0.422, 21.082], [6.453, 2.951, 20.886], [5.893, 9.965, 18.213], [4.705, 8.157, 22.839], [4.703, 10.598, 22.893], [2.839, 4.554, 17.163], [2.951, 2.95, 20.886], [1.139, 5.581, 17.684], [2.953, 9.452, 22.468], [3.356, 10.115, 18.411], [6.451, 4.201, 22.471], [9.935, 2.96, 18.681], [1.186, 6.956, 19.316], [5.033, 4.649, 15.49], [2.953, 0.423, 21.079], [7.075, 8.982, 15.55], [8.201, 6.788, 21.369], [9.956, 8.202, 20.882], [-0.212, 1.417, 17.355], [8.22, 1.836, 19.236], [9.953, 9.449, 22.47], [1.389, 1.73, 19.187], [2.954, 5.674, 21.082], [0.37, 6.14, 14.208], [4.709, 1.73, 19.255], [1.202, 6.787, 21.366], [8.184, 7.009, 19.334], [1.167, 4.202, 19.095], [4.911, 4.33, 18.533], [8.203, 8.156, 22.84], [8.202, 10.598, 22.898], [6.489, 3.007, 18.743], [9.024, 3.091, 13.103], [6.578, 6.586, 17.21], [9.954, 2.949, 20.889], [7.069, 0.13, 16.682], [9.814, 8.266, 18.776], [3.028, 3.162, 18.688], [10.139, 4.274, 17.011], [4.704, 1.538, 21.368], [2.954, 8.201, 20.884], [1.203, 5.347, 22.894], [4.702, 5.347, 22.895], [4.433, 5.918, 17.103], [1.203, 1.538, 21.37], [8.204, 2.907, 22.844], [4.639, 7.86, 16.016], [5.2, 0.172, 15.632], [8.199, 5.347, 22.897], [6.452, 5.674, 21.081], [0.947, 9.38, 18.453], [6.456, 8.202, 20.883], [1.202, 8.156, 22.838], [6.455, 0.426, 21.081], [1.204, 10.597, 22.896], [2.742, 8.258, 18.773], [9.952, 4.201, 22.473], [9.985, 6.786, 17.477], [4.632, 7.235, 19.04], [6.231, 2.044, 17.012], [8.205, 1.539, 21.372], [9.951, 5.674, 21.083], [4.688, 2.228, 15.308], [9.246, 10.063, 15.923], [8.033, 2.735, 14.248], [6.147, 7.729, 15.549], [6.692, 1.884, 13.732], [-0.02, 3.27, 12.787], [2.211, 9.666, 15.953], [4.671, 0.354, 18.502], [3.111, 1.956, 17.038], [2.64, 6.982, 17.249], [8.21, 9.261, 18.128], [8.482, 4.837, 11.55], [8.606, 8.757, 15.302], [6.159, 4.636, 13.018], [8.773, 7.136, 15.472], [2.665, 3.594, 12.676], [8.455, 1.908, 15.541]]}, "run_times": ["melt and quench of 2 cells with the learned potential PET-MAD, 64 runs (161 atoms): 2,073 to 7,025 s each on 4 vCPUs (AMD EPYC, Intel Xeon).", "r²SCAN relaxation, 128 runs (161 atoms): 112 to 794 s each on 16 vCPUs (AMD EPYC, Intel Xeon).", "HSE06 single point, 4 runs (161 atoms): 350 to 705 s each on 16 vCPUs (AMD EPYC, Intel Xeon)."]}